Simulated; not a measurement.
{"formula": "K2CaHgF6", "space_group": "P2_1/c", "property": "refractive index and optical absorption", "method": {"name": "r²SCAN by independent particles, moved to HSE06's gap, without excitons, local fields, phonons or spin–orbit coupling", "program": "dft", "known_error": "In our tests on 54 crystals with direct gaps over 1.2 eV, it missed the refractive index measured below the gap by 3% on average, while Abbe numbers were about a quarter too high, and absorption near the edge was often only half the measured."}, "notes": ["If p, d or f levels of Hg form a band edge, spin–orbit coupling mixes them, which can brighten a weak or forbidden transition, though not one that parity forbids.", "The onsets rest on HSE06's gap, which is too narrow in such halides, and leave out excitons, which lower a real edge and so take back part of that error. In our tests on five, that gap lay from 1.5 eV under the measured edge of absorption to 0.3 above it.", "The remaining notes are on the crystal's structure and ground state.", "The gap of a halide in r²SCAN is typically 25 to 35% too narrow, by our tests.", "With spin–orbit coupling a gap in r²SCAN is usually too narrow, so it needn't be nearer the real one than the gap without."], "caution": "Some of these results are doubtful; see the notes after them.", "values": {"refractive_index_at_long_wavelengths": 1.49, "electronic_permittivity": 2.21, "refractive_index_at_589_nm": 1.5, "birefringence_at_long_wavelengths": 0.001, "birefringence_at_589_nm": 0.001, "abbe_number": 64, "onset_of_direct_absorption_at_1_per_μm_eV": 5.73, "onset_above_band_gap_eV": 0.42, "onset_of_direct_absorption_at_10_per_μm_eV": 6.92, "direct_absorption_at_589_nm_per_μm": 0, "efficiency_of_an_ideal_solar_cell_0.5_μm_thick_by_direct_absorption_percent": 0.0}, "structure": {"cell": {"a": 6.139, "b": 6.306, "c": 10.649, "beta": 125.02}, "sites": [["K", "4e", 0.2647, 0.0491, 0.7504], ["Ca", "2a", 0, 0, 0], ["Hg", "2d", 0.5, 0, 0.5], ["F", "4e", 0.1533, 0.0354, 0.2466], ["F", "4e", 0.2525, 0.7123, 0.0513], ["F", "4e", 0.3389, 0.2034, 0.048]], "relaxed_in": "r²SCAN", "starting_structure": "a calculated one from the Alexandria database"}, "ground_state": {"method": "r²SCAN", "program": "dft", "energy_above_hull_meV_per_atom": 18, "magnetic_order": "none"}, "notes_on_the_results": {"notes": ["Every transition is moved up by 1.39 eV, which makes the least direct gap 5.57 eV, as in HSE06. The band gap in HSE06 is 5.31 eV, and without phonons nothing is absorbed between the two.", "The transition across r²SCAN's least direct gap, at Γ, is forbidden or nearly so: its Kane energy 2|p|²/m is under 0.01 eV. The first transition at that point whose mean Kane energy is 1 eV or more lies 1.10 eV higher.", "The polarisations' onsets lie close together: their spread, from where one reaches 1 per μm to where all do, is 0.03 eV.", "Up to 13 eV, the mean ε₂, smoothed by 0.1 eV, has 6 peaks, of which the lowest in energy and the most prominent are 0.17 at 6.2 eV, 2.2 at 8.5 eV, 1.6 at 11.2 eV and 2.4 at 12.0 eV.", "Spin–orbit coupling, which is left out, narrows the least direct gap by 0.13 eV, and may move the onsets by as much."]}, "run_times": {"this_property": ["HSE06 single point with band energies (20 atoms, 18 k-points, bands at 7 k-points): 12 s on 16 vCPUs (AMD EPYC).", "r²SCAN single point with independent-particle optics (20 atoms, 60 k-points, 169 bands, k·p interpolation between the k-points): 66 s on 4 vCPUs (Intel Xeon).", "r²SCAN single point with independent-particle optics (20 atoms, 60 k-points, 1 k-point for the optics, 48 empty bands): 26 s on 4 vCPUs (Intel Xeon).", "Together these used 9.3 vCPU-minutes."]}}